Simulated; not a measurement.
{"material": "amorphous Ga₀.₈Nd₀.₂O₁.₅ on monolayer WSe₂", "family": "amorphous insulators on monolayer channels", "design": {"channel": "WSe2", "host": "Ga", "guest": "Nd", "share": 0.2, "nitrogen": 0}, "what": "one periodic stack of amorphous Ga₀.₈Nd₀.₂O₁.₅ and monolayer WSe₂, with two interfaces", "formula": "Ga43Nd11W12H8O85Se24", "method": "A stack is periodic, with one perfect trigonal prismatic sheet of 12 formula units between the two faces of a film of the insulator. The film was melted and quenched alone by the learned potential PET-MAD, with every mass set to 25 u, and four hydrogens on each face, which extra anions balance (two H₂O in an oxide). Restraints kept it within 21 Å, the anions apart, and each hydrogen on an anion near its face. That potential, with D3's dispersion, laid the sheet on the film and set the stack's height. Then r²SCAN+rVV10 relaxed its atoms for up to about eight steps at Γ, and r²SCAN at one other k-point lined up the sheet and the film's middle by the potentials at their atoms. The insulator's edges are medians over 6 cells of the glass alone, which PET-MAD quenched and r²SCAN relaxed. They are from PBE0 with 1/ε∞ of exact exchange, in one snapshot of PET-MAD's zero-point and 300 K vibrations. The sheet is cut from the 2H crystal, as r²SCAN+rVV10 relaxes that. Its edges are the free sheet's in HSE06, each moved as spin–orbit coupling moves r²SCAN's. The code is our DFT code, but for the crystal, the spin–orbit shifts and the glass's ε∞, which are VASP's.", "check_against_measurements": {"summary": "This method failed its check, against 20 barriers for holes by photoemission on MoS₂ and WS₂ of one or more layers. A change of insulator was 1.31 eV off (root mean square), where 0.5 was allowed and predicting no change gives 1.28. The values were 1.0 eV off, and the worst, one each of TiO₂ and ZnO, 2.5 eV. Three changes of channel on silica were 0.95 eV off, against 0.57. Six conduction edges by internal photoemission were from 0.4 eV too low to 1.4 eV too high. These figures are from before hydrogen was tethered to the anions in the melt. The channel's gap, which the barrier for electrons subtracts, is unchecked, as are the density, the permittivity and the bonds.", "properties": {}}, "known_limit": "Where our DFT code holds a lanthanide's 4f shell in the core, it uses pslibrary's PAW files with an added f projector. That projector was set by agreement with VASP, so a repeat in VASP isn't wholly independent.", "caveats": ["The barriers rest on the dipoles of the film's faces, which the potential and the assumed amount of hydrogen set, and the standard errors leave that out. The potential feels no long-range field, and nothing keeps a film unpolarised. So a stack's barriers are for the film's middle, between faces whose own can differ by 2 eV. An insulator that is grown on a sheet may meet it quite differently, and its screening of the sheet's gap isn't included.", "A stack has a gap if r²SCAN gives it over 0.3 eV at its one k-point. The others are averaged in, and the mean is unsound if they are the majority.", "The learned potential treated Nd as La. DFT has Nd with its 4f shell in the core, so the edges leave out any 4f levels.", "By our own rule, a cell is partly crystallised if its cations' strongest Bragg peak is over half a perfect crystal's. Glassy ones have 0.15 to 0.4 of it, and some lie between.", "The hybrid's gaps of these glasses can miss those of real films by about 2 eV either way. Silica's is 9.9 eV against a measured 8.9 (Afanas'ev and Stesmans, 2000).", "The quick quench leaves defects in some films, such as molecules of water, or silicon with under four anions."], "this_stack": {"electron_barrier_ev": 0.144, "hole_barrier_ev": 3.115, "r2scan_gap_at_one_k_point_ev": 2.111}, "mean_of_all_stacks": {"electron_barrier_ev": 0.267, "hole_barrier_ev": 2.991, "percent_with_a_gap": 100.0}, "partly_crystallised": false, "strongest_bragg_peak_of_the_cations": 0.156, "closest_pair_across_without_hydrogen": {"atoms": "Se–O", "angstrom": 2.98}, "hydrogens_on_no_anion": 0, "oxygens_with_two_or_more_hydrogens": 0, "quench_ps": 15.0, "structure_from_learned_potential": {"lattice_angstrom": [[11.424, 0.0, 0.0], [-5.712, 9.894, 0.0], [0.0, 0.0, 24.601]], "sites_fractional": [["W", 0.186, 0.6731, 0.054], ["Se", 0.8527, 0.3387, 0.9883], ["Se", 0.8527, 0.3414, 0.1236], ["W", 0.3528, 0.0085, 0.0558], ["Se", 0.0189, 0.6741, 0.9867], ["Se", 0.0211, 0.6731, 0.1214], ["W", 0.186, 0.1749, 0.0561], ["Se", 0.8523, 0.8406, 0.9881], ["Se", 0.8516, 0.8402, 0.1221], ["W", 0.3524, 0.5075, 0.055], ["Se", 0.0182, 0.1731, 0.9887], ["Se", 0.0191, 0.1742, 0.1241], ["W", 0.5193, 0.8394, 0.0557], ["Se", 0.1848, 0.5052, 0.9871], ["Se", 0.1865, 0.5084, 0.1228], ["W", 0.5188, 0.3411, 0.0555], ["Se", 0.1859, 0.0089, 0.9886], ["Se", 0.1847, 0.0066, 0.1234], ["W", 0.6846, 0.6736, 0.0552], ["Se", 0.3523, 0.34, 0.9875], ["Se", 0.353, 0.3423, 0.1229], ["W", 0.8528, 0.007, 0.0564], ["Se", 0.519, 0.6737, 0.9873], ["Se", 0.5186, 0.6731, 0.1234], ["W", 0.6863, 0.174, 0.0564], ["Se", 0.3542, 0.8423, 0.9876], ["Se", 0.3518, 0.84, 0.1226], ["W", 0.8535, 0.507, 0.0547], ["Se", 0.5203, 0.1749, 0.989], ["Se", 0.5189, 0.1749, 0.1236], ["W", 0.0192, 0.8401, 0.0551], ["Se", 0.6857, 0.5072, 0.9874], ["Se", 0.6875, 0.5079, 0.1226], ["W", 0.0193, 0.3405, 0.056], ["Se", 0.6871, 0.0066, 0.9894], ["Se", 0.6853, 0.0066, 0.1237], ["Ga", 0.2232, 0.0426, 0.6286], ["O", 0.3167, 0.3924, 0.6597], ["O", 0.7557, 0.2858, 0.3851], ["O", 0.3084, 1.0, 0.7647], ["O", 0.8117, 0.9929, 0.5928], ["O", 0.0305, 0.9443, 0.4086], ["Nd", 0.5763, 0.3851, 0.8321], ["O", 0.2425, 0.5439, 0.4984], ["O", 0.2246, 0.1994, 0.4681], ["Ga", 0.0718, 0.8111, 0.4365], ["O", 0.0874, 0.2871, 0.5291], ["O", 0.4025, 0.402, 0.3404], ["O", 0.1723, 0.4247, 0.766], ["O", 0.69, 0.1035, 0.6729], ["Ga", 0.0478, 0.9214, 0.3334], ["O", 0.8039, 0.6184, 0.8032], ["O", 0.9695, 0.9979, 0.5101], ["Ga", 0.2784, 0.1185, 0.4161], ["O", 0.0872, 0.7239, 0.775], ["Ga", 0.3829, 0.6715, 0.5374], ["Ga", 0.3554, 0.7433, 0.3181], ["O", 0.6025, 0.6983, 0.3606], ["Ga", 0.0214, 0.7486, 0.5759], ["Ga", 0.4828, 0.3814, 0.2756], ["Ga", 0.5304, 0.4239, 0.5187], ["O", 0.1441, 0.3229, 0.3096], ["Ga", 0.5317, 0.2332, 0.6003], ["Ga", 0.4751, 0.514, 0.6214], ["O", 0.5746, 0.9715, 0.7841], ["O", 0.7001, 0.4413, 0.4891], ["O", 0.8602, 0.5273, 0.2972], ["O", 0.695, 0.368, 0.6279], ["Ga", 0.4521, 0.8183, 0.7501], ["Nd", 0.6423, 0.2068, 0.4745], ["O", 0.7669, 0.7931, 0.4444], ["Ga", 0.839, 0.7962, 0.8025], ["Nd", 0.7612, 0.7809, 0.5394], ["O", 0.3315, 0.2428, 0.2449], ["Nd", 0.4315, 0.054, 0.2964], ["O", 0.9323, 0.7403, 0.2173], ["O", 0.3229, 0.7395, 0.8039], ["O", 0.0521, 0.2171, 0.8553], ["O", 0.7461, 0.3657, 0.8739], ["O", 0.6199, 0.5466, 0.5747], ["O", 0.1243, 0.8138, 0.3483], ["Ga", 0.7216, 0.3871, 0.3391], ["O", 0.055, 0.2006, 0.7099], ["O", 0.1749, 0.6188, 0.6962], ["Ga", 0.4973, 0.3959, 0.3998], ["Ga", 0.3338, 0.6608, 0.6644], ["O", 0.3883, 0.6158, 0.2834], ["O", 0.2292, 0.9772, 0.4688], ["Ga", 0.1692, 0.5995, 0.774], ["O", 0.4916, 0.9816, 0.4633], ["Ga", 0.2368, 0.3301, 0.7265], ["O", 0.8335, 0.01, 0.3696], ["Ga", 0.7787, 0.2552, 0.6271], ["Ga", 0.7556, 0.5551, 0.6431], ["O", 0.2329, 0.0924, 0.3422], ["Ga", 0.5875, 0.6322, 0.7402], ["Ga", 0.9855, 0.3169, 0.7428], ["O", 0.1696, 0.9, 0.871], ["O", 0.1779, 0.394, 0.4143], ["O", 0.5789, 0.2963, 0.2931], ["Nd", 0.4038, 0.9733, 0.8523], ["O", 0.3595, 0.4223, 0.5548], ["Ga", 0.7536, 0.687, 0.3847], ["O", 0.8727, 0.2742, 0.5628], ["O", 0.9222, 0.3491, 0.6767], ["O", 0.4422, 0.6602, 0.6092], ["O", 0.1622, 0.1464, 0.5934], ["O", 0.7462, 0.8013, 0.7388], ["Ga", 0.8783, 0.5498, 0.4747], ["O", 0.8966, 0.5737, 0.6892], ["Ga", 0.8348, 0.9885, 0.2936], ["O", 0.6084, 0.136, 0.5745], ["O", 0.5301, 0.5344, 0.8003], ["O", 0.8164, 0.8874, 0.8568], ["Ga", 0.6683, 0.1323, 0.7447], ["O", 0.6046, 0.5478, 0.6775], ["Ga", 0.4092, 0.1641, 0.7309], ["Ga", 0.1661, 0.5666, 0.4301], ["Nd", 0.9483, 0.2673, 0.3698], ["O", 0.6702, 0.4985, 0.3759], ["O", 0.2765, 0.799, 0.2657], ["Nd", 0.8075, 0.0725, 0.8593], ["O", 0.1485, 0.4664, 0.6077], ["Ga", 0.0231, 0.525, 0.654], ["O", 0.4168, 0.8507, 0.6787], ["O", 0.0192, 0.0276, 0.2821], ["O", 0.1874, 0.7387, 0.4504], ["O", 0.9828, 0.4686, 0.784], ["Ga", 0.9138, 0.5798, 0.764], ["Nd", 0.1778, 0.1025, 0.8406], ["O", 0.0118, 0.5838, 0.585], ["Ga", 0.5754, 0.693, 0.287], ["O", 0.3441, 0.8093, 0.5544], ["Ga", 0.8049, 0.643, 0.2666], ["O", 0.4654, 0.2214, 0.4107], ["O", 0.8207, 0.0874, 0.468], ["O", 0.5559, 0.7722, 0.5122], ["O", 0.061, 0.5166, 0.3639], ["O", 0.8712, 0.7325, 0.6132], ["O", 0.1023, 0.9368, 0.6787], ["Ga", 0.8987, 0.9804, 0.4363], ["Ga", 0.257, 0.3791, 0.4801], ["O", 0.3265, 0.6419, 0.3824], ["O", 0.6255, 0.1039, 0.8845], ["O", 0.6968, 0.853, 0.2562], ["O", 0.6166, 0.5607, 0.2579], ["Nd", 0.9158, 0.9807, 0.6839], ["O", 0.9138, 0.6469, 0.4086], ["O", 0.3928, 0.1724, 0.8625], ["O", 0.0124, 0.9319, 0.7772], ["Ga", 0.1523, 0.0632, 0.5218], ["Ga", 0.1324, 0.8844, 0.7456], ["Ga", 0.9069, 0.1295, 0.5367], ["O", 0.4824, 0.9098, 0.3434], ["Ga", 0.1879, 0.1953, 0.2906], ["O", 0.8463, 0.1554, 0.2807], ["Ga", 0.0444, 0.4375, 0.5435], ["Ga", 0.004, 0.6314, 0.3446], ["O", 0.3979, 0.1451, 0.6539], ["O", 0.1675, 0.926, 0.5695], ["O", 0.8339, 0.179, 0.7749], ["O", 0.4476, 0.6632, 0.7214], ["O", 0.4632, 0.2447, 0.5358], ["Ga", 0.199, 0.3314, 0.5965], ["O", 0.583, 0.2336, 0.7558], ["O", 0.3198, 0.2479, 0.76], ["O", 0.454, 0.4619, 0.4589], ["O", 0.8612, 0.7702, 0.3235], ["Ga", 0.2855, 0.4737, 0.3455], ["O", 0.5815, 0.0588, 0.2375], ["Nd", 0.582, 0.8551, 0.4174], ["O", 0.9574, 0.7283, 0.5046], ["O", 0.9837, 0.4678, 0.4761], ["Nd", 0.5649, 0.9329, 0.6046], ["Ga", 0.3223, 0.882, 0.4908], ["H", 0.9422, 0.8291, 0.215], ["H", 0.2761, 0.7597, 0.231], ["H", 0.5905, 0.9793, 0.2341], ["H", 0.7617, 0.1398, 0.2638], ["H", 0.109, 0.8134, 0.8545], ["H", 0.8431, 0.4158, 0.8712], ["H", 0.0953, 0.3092, 0.8419], ["H", 0.6705, 0.2053, 0.8854]]}, "structure_after_r2scan": {"lattice_angstrom": [[11.424, 0.0, 0.0], [-5.712, 9.894, 0.0], [0.0, 0.0, 24.601]], "sites_fractional": [["W", 0.2526, 0.7249, 0.0558], ["Se", 0.9206, 0.3925, 0.9885], ["Se", 0.9193, 0.3923, 0.1246], ["W", 0.4199, 0.06, 0.0566], ["Se", 0.0857, 0.7252, 0.9882], ["Se", 0.0881, 0.7253, 0.1242], ["W", 0.2542, 0.2265, 0.0574], ["Se", 0.9213, 0.8931, 0.9883], ["Se", 0.9199, 0.8938, 0.1235], ["W", 0.4207, 0.5602, 0.056], ["Se", 0.0891, 0.2274, 0.9892], ["Se", 0.0874, 0.2265, 0.1253], ["W", 0.587, 0.8919, 0.0556], ["Se", 0.2527, 0.5581, 0.9882], ["Se", 0.2541, 0.5599, 0.1243], ["W", 0.5866, 0.3927, 0.0563], ["Se", 0.2525, 0.06, 0.9891], ["Se", 0.2532, 0.0586, 0.1251], ["W", 0.7529, 0.7261, 0.0561], ["Se", 0.4197, 0.3922, 0.9884], ["Se", 0.4213, 0.3944, 0.1245], ["W", 0.9222, 0.0607, 0.0565], ["Se", 0.587, 0.7254, 0.9876], ["Se", 0.5867, 0.7264, 0.1242], ["W", 0.7527, 0.2265, 0.0562], ["Se", 0.4185, 0.8922, 0.9882], ["Se", 0.4202, 0.8917, 0.1236], ["W", 0.9202, 0.5593, 0.0564], ["Se", 0.5856, 0.2264, 0.9889], ["Se", 0.5865, 0.2265, 0.1247], ["W", 0.087, 0.8919, 0.0566], ["Se", 0.7535, 0.5595, 0.9882], ["Se", 0.7528, 0.5589, 0.1238], ["W", 0.0869, 0.3927, 0.0569], ["Se", 0.7564, 0.0607, 0.9888], ["Se", 0.7534, 0.0592, 0.1238], ["Ga", 0.2067, 0.0268, 0.6296], ["O", 0.3016, 0.3786, 0.6599], ["O", 0.7383, 0.2712, 0.3864], ["O", 0.2873, 0.9773, 0.7616], ["O", 0.7925, 0.974, 0.5933], ["O", 0.0252, 0.9384, 0.4083], ["Nd", 0.5609, 0.3626, 0.83], ["O", 0.2412, 0.5366, 0.4966], ["O", 0.2088, 0.1873, 0.468], ["Ga", 0.0583, 0.7991, 0.4371], ["O", 0.0771, 0.2803, 0.532], ["O", 0.3868, 0.3921, 0.3409], ["O", 0.1462, 0.405, 0.7641], ["O", 0.6625, 0.0915, 0.67], ["Ga", 0.038, 0.9096, 0.3328], ["O", 0.7771, 0.6014, 0.8078], ["O", 0.9588, 0.989, 0.5116], ["Ga", 0.262, 0.1054, 0.4157], ["O", 0.0603, 0.7057, 0.7772], ["Ga", 0.3808, 0.6679, 0.5339], ["Ga", 0.3498, 0.737, 0.3194], ["O", 0.5917, 0.6954, 0.3624], ["Ga", 0.006, 0.7379, 0.5771], ["Ga", 0.4684, 0.3737, 0.2755], ["Ga", 0.5193, 0.4129, 0.5184], ["O", 0.1267, 0.3095, 0.3116], ["Ga", 0.5149, 0.2156, 0.5989], ["Ga", 0.4601, 0.5052, 0.6185], ["O", 0.5417, 0.9529, 0.7783], ["O", 0.6869, 0.4271, 0.4892], ["O", 0.8434, 0.5151, 0.2988], ["O", 0.6777, 0.3568, 0.6251], ["Ga", 0.4189, 0.7987, 0.7426], ["Nd", 0.6185, 0.1954, 0.4735], ["O", 0.7612, 0.7874, 0.4452], ["Ga", 0.8104, 0.778, 0.8017], ["Nd", 0.7516, 0.7756, 0.5392], ["O", 0.3161, 0.2436, 0.2431], ["Nd", 0.4323, 0.0471, 0.3021], ["O", 0.9286, 0.7285, 0.2193], ["O", 0.2996, 0.7244, 0.8008], ["O", 0.0182, 0.1806, 0.8545], ["O", 0.729, 0.3421, 0.8695], ["O", 0.6123, 0.544, 0.5716], ["O", 0.1078, 0.7978, 0.35], ["Ga", 0.7063, 0.3766, 0.341], ["O", 0.0271, 0.1824, 0.7051], ["O", 0.1501, 0.6068, 0.6966], ["Ga", 0.4815, 0.3839, 0.3995], ["Ga", 0.2974, 0.6293, 0.6563], ["O", 0.3791, 0.6094, 0.2835], ["O", 0.2184, 0.9666, 0.4691], ["Ga", 0.1447, 0.5809, 0.7733], ["O", 0.4797, 0.9715, 0.4584], ["Ga", 0.2101, 0.3106, 0.7243], ["O", 0.8267, 0.0038, 0.3713], ["Ga", 0.7606, 0.2434, 0.6259], ["Ga", 0.7331, 0.5443, 0.6403], ["O", 0.2259, 0.0802, 0.3407], ["Ga", 0.5567, 0.612, 0.7373], ["Ga", 0.9607, 0.2978, 0.7406], ["O", 0.1535, 0.8924, 0.8709], ["O", 0.1569, 0.3772, 0.4156], ["O", 0.5597, 0.2858, 0.2965], ["Nd", 0.3792, 0.9522, 0.8466], ["O", 0.3504, 0.4049, 0.5555], ["Ga", 0.7395, 0.6777, 0.3856], ["O", 0.8644, 0.2641, 0.5651], ["O", 0.9037, 0.3408, 0.6751], ["O", 0.4353, 0.6544, 0.6057], ["O", 0.1521, 0.1337, 0.5932], ["O", 0.7213, 0.781, 0.7363], ["Ga", 0.8653, 0.5387, 0.4767], ["O", 0.8634, 0.5628, 0.6934], ["Ga", 0.8265, 0.9816, 0.2945], ["O", 0.5951, 0.1227, 0.5705], ["O", 0.4969, 0.495, 0.7916], ["O", 0.774, 0.8614, 0.8546], ["Ga", 0.6417, 0.116, 0.7421], ["O", 0.5834, 0.5345, 0.6743], ["Ga", 0.3847, 0.1463, 0.7306], ["Ga", 0.1491, 0.5518, 0.4317], ["Nd", 0.9331, 0.2564, 0.3705], ["O", 0.6555, 0.4889, 0.3777], ["O", 0.2832, 0.8125, 0.2692], ["Nd", 0.7776, 0.0514, 0.8541], ["O", 0.1577, 0.4706, 0.6077], ["Ga", 0.9886, 0.5222, 0.6614], ["O", 0.3867, 0.8261, 0.6706], ["O", 0.0088, 0.0181, 0.2832], ["O", 0.173, 0.7263, 0.4505], ["O", 0.9571, 0.4499, 0.7823], ["Ga", 0.8867, 0.5625, 0.7691], ["Nd", 0.159, 0.0862, 0.8374], ["O", 0.9948, 0.5725, 0.5896], ["Ga", 0.5657, 0.6864, 0.2883], ["O", 0.3393, 0.8034, 0.551], ["Ga", 0.7943, 0.6347, 0.2668], ["O", 0.4506, 0.2096, 0.4117], ["O", 0.8092, 0.0769, 0.4685], ["O", 0.5555, 0.776, 0.5109], ["O", 0.034, 0.4964, 0.368], ["O", 0.856, 0.7252, 0.6139], ["O", 0.082, 0.9204, 0.6787], ["Ga", 0.8945, 0.9737, 0.4375], ["Ga", 0.2437, 0.3681, 0.4801], ["O", 0.3018, 0.6255, 0.3807], ["O", 0.5947, 0.0706, 0.8842], ["O", 0.6892, 0.8459, 0.2576], ["O", 0.6057, 0.553, 0.2596], ["Nd", 0.8966, 0.9563, 0.6835], ["O", 0.8989, 0.6355, 0.4107], ["O", 0.3785, 0.1562, 0.8552], ["O", 0.9876, 0.9138, 0.7774], ["Ga", 0.1426, 0.0521, 0.5225], ["Ga", 0.1078, 0.8647, 0.746], ["Ga", 0.8932, 0.1187, 0.5382], ["O", 0.4806, 0.9002, 0.346], ["Ga", 0.176, 0.1862, 0.2908], ["O", 0.8373, 0.1489, 0.284], ["Ga", 0.0335, 0.4303, 0.5489], ["Ga", 0.9858, 0.6163, 0.3467], ["O", 0.3825, 0.1301, 0.6533], ["O", 0.1536, 0.9122, 0.5703], ["O", 0.8069, 0.1597, 0.7719], ["O", 0.417, 0.6424, 0.7167], ["O", 0.4513, 0.2314, 0.5335], ["Ga", 0.1895, 0.3185, 0.5969], ["O", 0.5598, 0.2208, 0.7546], ["O", 0.2751, 0.21, 0.7563], ["O", 0.4393, 0.4491, 0.4591], ["O", 0.8496, 0.7601, 0.3248], ["Ga", 0.2679, 0.4614, 0.346], ["O", 0.5841, 0.067, 0.2411], ["Nd", 0.5927, 0.8648, 0.4184], ["O", 0.9418, 0.7174, 0.5062], ["O", 0.9772, 0.4638, 0.4812], ["Nd", 0.5482, 0.9186, 0.6037], ["Ga", 0.313, 0.8714, 0.4876], ["H", 0.9419, 0.8186, 0.2153], ["H", 0.2539, 0.7659, 0.2349], ["H", 0.5849, 0.9849, 0.2322], ["H", 0.753, 0.1346, 0.2667], ["H", 0.0865, 0.8036, 0.8584], ["H", 0.8257, 0.3956, 0.8722], ["H", 0.0616, 0.2762, 0.8464], ["H", 0.6376, 0.1701, 0.8865]]}, "definitions": "The barrier for holes is the channel's valence edge less the insulator's, and that for electrons is the insulator's conduction edge less the channel's. By our own rule, the glass's valence edge passes over one filled level for every 20 anions, which in oxides usually puts it 0.2 to 0.7 eV under the highest, and with nitrogen can put it further. Its conduction edge passes over up to as many empty levels that are spread over fewer than ten atoms.", "run_times": ["r²SCAN and HSE06 on the channel in our DFT code, 2 runs (3 to 12 atoms): 24 to 45 s each on 16 vCPUs (AMD EPYC, Intel Xeon).", "melt, quench and vibrations of the glass with PET-MAD, 6 runs (115 atoms): 2,088 to 3,039 s each on 4 vCPUs (AMD EPYC).", "r²SCAN relaxation of the glass in our DFT code, 6 runs (115 atoms): 258 to 354 s each on 16 vCPUs (AMD EPYC, Intel Xeon).", "levels of the glass in our DFT code, once with HSE06 and twice with dielectric-dependent PBE0, 6 runs (115 atoms): 352 to 759 s each on 16 vCPUs (AMD EPYC, Intel Xeon).", "melt and quench of the film with PET-MAD, 16 runs (147 atoms): 2,520 to 6,154 s each on 4 vCPUs (AMD EPYC).", "relaxation of the sheet on the film with PET-MAD and D3, 16 runs (183 atoms): 361 to 1,221 s each on 4 vCPUs (AMD EPYC, Intel Xeon).", "r²SCAN+rVV10 relaxation of the stack in our DFT code, 16 runs (183 atoms): 110 to 322 s each on 16 vCPUs (AMD EPYC, Intel Xeon)."]}